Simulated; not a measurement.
{"formula": "C15H15ClN2O3", "space_group": "P-1", "property": "orbital make-up of the electronic states", "method": {"name": "r²SCAN+rVV10, with Löwdin's projections of the states", "program": "our DFT code", "known_error": "In our tests on 61 crystals, our DFT code and VASP agreed within 0.05 eV on a centre and 1 point on a share nine times in ten, but another choice of orbitals often changes a share by 10 to 60% of itself, and typically moves a centre by 0.1 eV, or by 0.3 for an early metal's d and 0.7 for a metal's p."}, "notes": ["Our DFT code projects the states on free atoms' orbitals, made orthogonal by Löwdin's method, and our own script averages over energy, so counts and shares are approximate.", "A shell's centre is the mean energy of the middle 80% of its filled states, over all its element's atoms, and its marks are the means around their 10% and 90% points. Its count includes its share of the bonds, so a formally empty shell has one too.", "Energies are from the valence-band top, and states are counted down to −12 eV. A shell may have gaps between its marks, so its centre is a mean and needn't be a level. Weight in a distant band can pull a mark far out, and the centre too.", "The shares of the highest filled and the lowest empty state are means over any states that are degenerate with them. Those within 0.3 eV can differ, since a flatter band nearby can outweigh that state.", "The rest of the states lies in shells that aren't named, such as most elements' outer s, or in no orbital, as between the atoms.", "The remaining notes are on the crystal's structure and ground state.", "In a crystal of molecules, the gap in r²SCAN+rVV10 was typically 35 to 45% narrower than by G₀W₀ in our tests."], "caution": "Some of these results are doubtful; see the notes after them.", "values": {"filled_shells": {"C 2p": {"electrons_per_atom": 2.7, "centre_eV": -4.45, "lower_mark_eV": -9.1, "upper_mark_eV": -1.0}, "H 1s": {"electrons_per_atom": 0.7, "centre_eV": -4.66, "lower_mark_eV": -9.4, "upper_mark_eV": -1.6}, "O 2p": {"electrons_per_atom": 4.6, "centre_eV": -3.05, "lower_mark_eV": -6.2, "upper_mark_eV": -0.4}, "N 2p": {"electrons_per_atom": 3.8, "centre_eV": -5.3, "lower_mark_eV": -10.9, "upper_mark_eV": -0.4}, "Cl 3p": {"electrons_per_atom": 5.0, "centre_eV": -2.69, "lower_mark_eV": -6.1, "upper_mark_eV": -0.8}}, "shares_within_0.3_eV_of_the_valence_band_top_percent": {"C 2p": 36, "O 2p": 34, "N 2p": 18, "Cl 3p": 8, "H 1s": 3, "the rest": 2}, "shares_within_0.3_eV_of_the_conduction_band_bottom_percent": {"C 2p": 72, "O 2p": 21, "Cl 3p": 3, "the rest": 4}, "shares_of_the_highest_filled_state_percent": {"C 2p": 62, "Cl 3p": 23, "O 2p": 12, "N 2p": 1, "H 1s": 1, "the rest": 1}, "shares_of_the_lowest_empty_state_percent": {"C 2p": 73, "O 2p": 19, "Cl 3p": 3, "the rest": 5}}, "structure": {"cell": {"a": 6.131, "b": 10.46, "c": 11.977, "alpha": 106.09, "beta": 98.75, "gamma": 106.2}, "sites": [["C", "2i", 0.0031, 0.3235, -0.0078], ["C", "2i", 0.0139, 0.9549, 0.8148], ["C", "2i", 0.0172, 0.8747, 0.597], ["C", "2i", 0.0864, 1.0016, 0.7119], ["C", "2i", 0.0671, 0.4908, 0.2304], ["C", "2i", 0.1497, 0.6101, 0.8323], ["C", "2i", 0.1787, 0.6928, 0.9502], ["C", "2i", 0.2186, 0.4234, 0.0558], ["C", "2i", 0.2479, 0.1291, 0.218], ["C", "2i", 0.2472, 0.2082, 0.4367], ["C", "2i", 0.2533, 0.5074, 0.175], ["C", "2i", 0.3063, 0.3341, 0.5505], ["C", "2i", 0.3184, 0.2553, 0.3334], ["C", "2i", 0.4887, 0.6073, 0.2369], ["C", "2i", 0.5104, 0.1902, 0.5898], ["H", "2i", 0.0044, 0.0783, 0.6973], ["H", "2i", 0.0254, 0.7398, 0.1006], ["H", "2i", 0.0577, 0.0465, 0.896], ["H", "2i", 0.0644, 0.9068, 0.5219], ["H", "2i", 0.1141, 0.8889, 0.836], ["H", "2i", 0.1086, 0.8015, 0.6095], ["H", "2i", 0.0888, 0.5547, 0.3223], ["H", "2i", 0.2942, 0.624, 0.7898], ["H", "2i", 0.2757, 0.0558, 0.7345], ["H", "2i", 0.2292, 0.3294, 0.3214], ["H", "2i", 0.294, 0.1664, 0.1452], ["H", "2i", 0.3616, 0.4357, 0.0126], ["H", "2i", 0.3489, 0.0595, 0.2281], ["H", "2i", 0.3795, 0.03, 0.4245], ["H", "2i", 0.507, 0.3132, 0.3592], ["O", "2i", 0.228, 0.4299, 0.5657], ["O", "2i", 0.3469, 0.3715, 0.8078], ["O", "2i", 0.363, 0.852, 0.3504], ["N", "2i", 0.3881, 0.1292, 0.4749], ["N", "2i", 0.4682, 0.3181, 0.6355], ["Cl", "2i", 0.4468, 0.8207, 0.0284]], "relaxed_in": "r²SCAN+rVV10", "starting_structure": "a measured one from the Crystallography Open Database"}, "ground_state": {"method": "r²SCAN+rVV10", "program": "our DFT code", "energy_above_hull_meV_per_atom": 203, "magnetic_order": "none"}, "notes_on_the_results": {"notes": ["What a shell has below the lowest energy that is counted, as in the 2s bands of N, O and F, is left out, so its count can be short. That limit may run through a band here, so the marks and centres of N 2p may depend on it.", "The remaining notes are on the crystal's structure and ground state.", "Its volume ends 7% smaller than in the measured structure from which it began. The calculation leaves out thermal and zero-point expansion."]}, "run_times": {"this_property": ["Our DFT code, r²SCAN+rVV10 single point with density of states (72 atoms, 45 k-points, 300-point k-mesh for the density of states): 2.4 min on 16 vCPUs (AMD EPYC)."]}}